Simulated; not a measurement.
{"formula": "BiOCl", "space_group": "P4/nmm", "property": "relaxed structure and ground state", "method": {"name": "BLYP", "program": "dft", "in_general": "The crystal is relaxed with density functional theory in a plane-wave PAW code, using BLYP, a GGA functional, with spin. DFT starts from a learned potential's guess (PET-MAD or PET-OMat) where that lies near the starting structure, and from the starting structure too where the guess goes far. A few collinear magnetic orders are tried wherever a moment survives, and the relaxation keeps the starting symmetry unless such an order lowers it. All this is at 0 K, for perfectly ordered crystals, without zero-point energy, spin–orbit coupling, a Hubbard U or long-range dispersion forces.", "caveats": ["Spin–orbit coupling, which is left out, may narrow this gap. In our tests on 266 insulators with bismuth, pooled over methods from PBE and r²SCAN to hybrids and G₀W₀, it took 0.45 eV off the gap in the median, and up to 1.7."]}, "caution": "Some of these results are doubtful; see the notes after them.", "values": {"volume_Å3_per_atom": 32.83, "density_g_per_cm3": 4.39, "formation_energy_eV_per_atom": -1.228, "band_gap_eV": 2.71, "least_direct_gap_eV": 3.21, "magnetic_order": "none"}, "structure": {"origin_choice": 2, "cell": {"a": 3.953, "c": 12.603}, "sites": [["Bi", "2c", 0.25, 0.25, 0.1024], ["O", "2a", 0.75, 0.25, 0], ["Cl", "2c", 0.25, 0.25, 0.7814]], "relaxed_in": "BLYP", "starting_structure": "a measured one from the Crystallography Open Database", "before_relaxation": {"space_group": "P4/nmm", "origin_choice": 2, "cell": {"a": 3.886, "c": 7.349}, "sites": [["Bi", "2c", 0.25, 0.25, 0.171], ["O", "2a", 0.75, 0.25, 0], ["Cl", "2c", 0.25, 0.25, 0.6472]]}}, "measured": ["The calculation began from the structure of COD 4509949 (Biswas et al., Crystal Growth & Design, 2013, doi:10.1021/cg4014366)."], "notes_on_the_results": {"notes": ["Relaxed BiOCl: space group P4/nmm, 6 atoms in the primitive cell, 32.83 Å³ per atom, 4.39 g/cm³", "Neighbours: Bi has 4 O at 2.36 Å and 4 Cl at 3.16 Å. O has 4 Bi at 2.36 Å. Cl has 4 Bi at 3.16 Å. The shortest Bi–Bi distance is 3.81 Å.", "The strongest bonds, judged by their lengths, form layers, and the shortest contact between those is Cl–Cl at 7.63 Å.", "DFT ends in this structure from a learned potential's guess, which lay near the starting structure.", "Formation energy: −1.228 eV per atom, from rhombohedral Bi (space group R-3m), O₂ molecules and Cl₂ molecules.", "Magnetism: no moments survive from a start with parallel spins.", "Band gap (BLYP): 2.71 eV, indirect, from a point near k = (0.4, 0, 0.5) to Γ. The least direct gap is 3.21 eV, at a point near k = (0.02, 0.02, 0.08). Spin–orbit coupling, which is left out, may narrow this gap. In our tests on 266 insulators with bismuth, pooled over methods from PBE and r²SCAN to hybrids and G₀W₀, it took 0.45 eV off the gap in the median, and up to 1.7. Here k is in the reciprocal axes of the conventional cell."], "on_the_method": {"caveats": ["Its layers, chains or molecules are all but unbound in this functional, so its volume probably depends on where the relaxation stopped."]}}, "run_times": {"this_calculation": ["BLYP single point (6 atoms, 72 k-points, spin-polarised): 5 s on 4 vCPUs (Intel Xeon).", "BLYP relaxation, unconverged (6 atoms, 72 k-points, 30 steps): 37 s on 4 vCPUs (AMD EPYC).", "BLYP relaxation, 2 runs (6 atoms): 11 s (50 k-points, 10 steps) and 75 s (196 k-points, 19 steps) on 4 vCPUs.", "BLYP single point with band energies, 3 runs (6 atoms, 50 k-points): from 2 s (bands at 10 k-points) to 3 s (bands at 41 k-points) on 4 vCPUs (AMD EPYC), summing to 7 s.", "Together these used 9.0 vCPU-minutes."]}}